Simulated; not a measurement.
{"formula": "HfTi2Ni3PdAs4", "space_group": "Pm", "property": "lattice thermal conductivity", "of": {"temperature_K": 300}, "method": {"name": "the phonons' Boltzmann equation with three-phonon, four-phonon and isotope scattering but none by electrons, and wave-like tunnelling between branches, on forces from r²SCAN", "program": "The DFT code, phono3py 4.13 and FourPhonon 1.3, with our own scripts for the force constants", "known_error": "In our test on six metals, against the lattice's part in published calculations that have the electrons' scattering, three came within 15% and three were about 2 to 4 times too high, and four carbides and nitrides that we checked for their high values were 4 to 9 times too high."}, "notes": ["Hf and Ti are ordered here on sites with like surroundings, over which a real sample may mix them at random. The conductivity is the ordered model's. Scattering by disorder is left out, so the disordered alloy's may be several times lower, above all where it mixes unlike masses.", "The conductivity is a mean over directions, for the perfect lattice as it is at 0 K, whether or not that survives to this temperature.", "The force constants were fitted to the forces in 142 randomly displaced supercells, without the long-range forces of Born charges, which need a gap.", "In r²SCAN the crystal has no gap, or one of under 0.1 eV. Heat that electrons carry, which is most of a good metal's, is left out, and so is their scattering of phonons. In our test, InAs, InSb and black phosphorus, whose calculated gaps are under 0.1 eV, came within 13% of their measured conductivities. Cu, TiC and θ-TaN came within 15% of the lattice's part in published calculations that have that scattering, but W was 4 times as high. Al was about 2 to 3.5 times as high as published even without it. TiN, HfN, TaC and NbC, which were checked for their high values, were 4 to 9 times as high as published lattice parts.", "The strongest bonds set the cubic forces' share, which says little of a loosely held atom.", "The carriers' medians are weighted by the heat that each mode carries, and that of the free path needn't be the product of the other two. These medians follow whichever modes still carry the heat, so more scattering can raise them.", "Branches are counted from the lowest at each wavevector.", "The phonons' mesh has 819 wavevectors, and a listed mode's share of the heat is that of all its equivalent wavevectors together. The modes nearest Γ also stand for the longer waves that the mesh misses, so their shares, and those of the lowest frequencies, depend on the mesh.", "Tunnelling between branches is in the conductivity, and is left out of the shares of the heat and of the medians.", "An element's sites are numbered in the order in which the structure lists them.", "The heat capacity and the diffusivity too are the vibrations' alone.", "The supercells' electrons are smeared by 0.2 eV, which weakens any anomaly that comes from the Fermi surface.", "Wavevectors q are in the reciprocal axes of the conventional cell.", "The values leave out spin–orbit coupling."], "structure": {"cell": {"a": 6.318, "b": 3.748, "c": 7.221, "beta": 90.35}, "sites": [["Hf", "1a", 0, 0, 0], ["Ti", "1b", 0.0697, 0.5, 0.3839], ["Ti", "1b", 0.5541, 0.5, 0.5006], ["Ni", "1a", 0.3763, 0, 0.2559], ["Ni", "1a", 0.9141, 0, 0.6321], ["Ni", "1b", 0.1593, 0.5, 0.7481], ["Pd", "1b", 0.6764, 0.5, 0.1197], ["As", "1a", 0.2887, 0, 0.582], ["As", "1a", 0.7786, 0, 0.3329], ["As", "1b", 0.2882, 0.5, 0.0682], ["As", "1b", 0.7701, 0.5, 0.7886]], "relaxed_in": "r²SCAN", "starting_structure": "a calculated one from the Open Quantum Materials Database"}, "values": {"conductivity_W_per_m_K": 4.5, "conductivity_by_axis_W_per_m_K": {"a": 3.4, "b": 5.2, "c": 4.7}, "isotopically_pure_conductivity_W_per_m_K": 4.5, "conductivity_in_100_nm_grains_W_per_m_K": 2.7, "conductivity_by_axis_within_one_100_nm_grain_W_per_m_K": {"a": 2.0, "b": 3.3, "c": 2.7}, "frequency_below_which_heat_is_carried_in_100_nm_grains_cm-1": {"50%": 59, "90%": 113}, "percent_of_heat_by_the_lowest_three_branches_in_100_nm_grains": 80, "lattice_thermal_diffusivity_mm2_per_s": 1.8, "isochoric_heat_capacity_MJ_per_m3_K": 2.48, "heat_carriers": {"median_free_path_nm": 57, "median_speed_km_per_s": 2.6, "median_lifetime_ps": 17, "percent_of_heat_capacity_that_carries_half_the_heat": 0.48}, "frequency_below_which_heat_is_carried_cm-1": {"50%": 46, "90%": 93}, "percent_of_heat_by_frequency_cm-1": {"0 to 20": 8, "20 to 40": 30, "40 to 60": 29, "60 to 80": 18, "80 to 100": 7, "100 to 120": 3, "120 to 140": 1, "over 140": 4}, "percent_of_heat_by_branch": {"1": 27, "2": 28, "3": 33, "4": 3, "5": 2, "6": 1, "7 to 33": 6}, "modes_that_carry_the_most_heat": [{"branch": 3, "at": "q = (0, 1/13, 0)", "equivalent_wavevectors": 2, "frequency_cm-1": 35, "speed_km_per_s": 5.0, "lifetime_ps": 64, "percent_of_heat": 4.3}, {"branch": 3, "at": "q = (0, 0, 1/7)", "equivalent_wavevectors": 2, "frequency_cm-1": 36, "speed_km_per_s": 5.4, "lifetime_ps": 48, "percent_of_heat": 3.6}, {"branch": 3, "at": "q = (1/9, 0, 0)", "equivalent_wavevectors": 2, "frequency_cm-1": 29, "speed_km_per_s": 4.9, "lifetime_ps": 55, "percent_of_heat": 2.9}, {"branch": 3, "at": "q = (0, 1/13, 1/7)", "equivalent_wavevectors": 4, "frequency_cm-1": 51, "speed_km_per_s": 5.1, "lifetime_ps": 24, "percent_of_heat": 2.8}, {"branch": 2, "at": "q = (0, 0, 1/7)", "equivalent_wavevectors": 2, "frequency_cm-1": 19, "speed_km_per_s": 2.9, "lifetime_ps": 100, "percent_of_heat": 2.3}, {"branch": 3, "at": "q = (1/9, 1/13, 0)", "equivalent_wavevectors": 4, "frequency_cm-1": 46, "speed_km_per_s": 4.8, "lifetime_ps": 20, "percent_of_heat": 2.0}, {"branch": 1, "at": "q = (1/9, 0, 0)", "equivalent_wavevectors": 2, "frequency_cm-1": 15, "speed_km_per_s": 2.5, "lifetime_ps": 120, "percent_of_heat": 1.8}, {"branch": 2, "at": "q = (1/9, 1/13, 0)", "equivalent_wavevectors": 4, "frequency_cm-1": 25, "speed_km_per_s": 2.7, "lifetime_ps": 54, "percent_of_heat": 1.8}], "heat_capacity_weighted_anharmonic_linewidth_percent_of_frequency": 1.2, "cubic_forces_at_classical_thermal_displacements_percent_of_harmonic": 18, "four_phonon_percent_of_heat_carrying_phonons_scattering": 3, "tunnelling_percent_of_conductivity": 3}, "ground_state": {"method": "r²SCAN", "program": "dft", "energy_above_hull_meV_per_atom": 12, "magnetic_order": "none"}, "notes_on_the_results": {"notes": ["The conductivity would be 3% higher without four-phonon scattering, and unchanged in the relaxation-time approximation.", "Our own correction for the longest sound waves, which phono3py's mesh samples poorly, gives 16% of the conductivity.", "The grains' walls are taken to scatter every phonon. The conductivity in grains includes 0.13 W/(m K) of tunnelling, which was calculated again with the walls' scattering added to the modes' widths. The values by axis within one grain include tunnelling.", "By the fitted force constants, the lowest optical mode at Γ is 92 cm⁻¹, with 54% of its kinetic energy on As (23% on As1 and 22% on As3), 16% on Ni and 13% on Pd; and the lowest mode of the waves that double the cell, at q = (1/2, 0, 0), is 52 cm⁻¹, moving the atoms mostly along c, with 33% of its kinetic energy on As, 28% on Hf, 17% on Ni and 13% on Pd. A mode can be low because its atoms are heavy, so these shares needn't show which atom is held most loosely.", "A separate calculation of its harmonic spectrum, by frozen waves, found no imaginary mode at its own wavevectors."]}, "run_times": {"this_property": ["Drawing of randomly displaced supercells: 2 s on 4 vCPUs (AMD EPYC).", "r²SCAN single point, 146 runs: from 15 s (33 atoms, 36 k-points) to 3.2 min (55 atoms, 4×4×4 k-mesh) on 16 vCPUs, summing to 2.0 h.", "phono3py and FourPhonon, phonon Boltzmann transport with three-phonon scattering and randomly sampled four-phonon processes, after a fit of force constants to given forces (11 atoms, 819 three-phonon q-points): 8.6 min on 16 vCPUs (AMD EPYC).", "Together these used 34 vCPU-hours."]}}